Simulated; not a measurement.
{"reaction": "AsMe2(hmds) → AsMe2 + hmds", "what": "Loss of hmds from (bis(trimethylsilyl)amino)dimethylarsine as a radical, in the gas", "ligands": {"Me": "methyl", "hmds": "bis(trimethylsilyl)amido"}, "about": "Each species is calculated as one uncharged molecule in vacuum, in its lowest form found, whatever its form in a real solid, liquid or vapour. Molecules are chosen to fill series, and some have never been made.", "series": ["Loss of hmds from MMe2(hmds) as a radical, in the gas", "Loss of X from AsMe2X as a radical, in the gas", "Loss of hmds from As(hmds)Z2 as a radical, in the gas"], "method": {"program": "The DFT code, in Gaussian basis sets, with all electrons and scalar relativity (X2C).", "structures": "Shapes, conformers and spins were searched with the learned potential OrbMol-v2. The lowest few of each spin were then relaxed in PBE0-D3(BJ), which also gave the harmonic vibrations. That used x2c-TZVPPall on C and H, and the energies' basis on other atoms.", "energies": "Single points on those structures, each with a search for lower electronic states, in x2c-TZVPPall (quadruple zeta from K on) with added diffuse functions, and with no counterpoise correction. Open shells are unrestricted, and so is a singlet where that lowers it. Each species has the spin that is lowest in ωB97M-V, which is the main method. ωB97M(2) is a double hybrid.", "CCSD(T)": "On restricted Hartree–Fock orbitals, in x2c-TZVPPall, plus MP2's change on going to x2c-QZVPPall with added diffuse functions. Hf to Hg instead have cc-pwCVTZ-PP and cc-pwCVQZ-PP, with core potentials. The valence is correlated, with any shells just under it, and the rest is frozen. It isn't extrapolated to a complete basis.", "thermal_terms": "An ideal gas at 1 bar, of rigid rotors with PBE0-D3(BJ)'s unscaled harmonic vibrations. The entropy of modes under about 100 cm⁻¹ is damped by Grimme's formula. Only one conformer counts, so entropies and free energies of floppy molecules are rough. All the methods share these terms, and the spin–orbit shift.", "charges_and_bond_orders": "Intrinsic charges and spin populations come from the DFT code's own form of intrinsic atomic orbitals, and bond orders are Wiberg–Mayer indices in similar orbitals.", "spin_orbit_coupling": "Only degenerate radicals' first-order lowering is counted, from their PBE0 orbitals, or for a free atom from the DFT code's built-in PBE atom."}, "check_against_measurements": "This reaction counts as unchecked, as the check had too few cases like it. On 36 measured main-group bond enthalpies (nearly all to H, halogens or alkyls, and none of them to Ga or In), ωB97M-V is off by a mean of 10 kJ/mol (3.1%), and passes the marks that were set beforehand.", "check_of_the_search": "Of 139 random reactions that were searched again, with 2.5 times the effort and other random starts, 0 of 263 species and 2 of 32 saddles came out over 4 kJ/mol lower. The largest fall in a barrier was 41 kJ/mol (13%). The reaction enthalpies moved by a mean of 0.1 kJ/mol (0.04%). That leaves out 1 whose repeat hadn't ended.", "products_less_reactants": {"enthalpy_at_298_K_kJ_per_mol": {"ωB97M-V": 292.0, "PBE0-D3(BJ)": 283.6, "r²SCAN-D4": 264.0, "ωB97M(2)": 303.5, "CCSD(T)": 298.6}, "agreement": "The 5 values agree on its sign. They span 40 kJ/mol, or 14% of ωB97M-V's.", "its_parts_kJ_per_mol": {"ωB97M-V electronic energy": 302.8, "spin–orbit shift": 0.0, "PBE0-D3(BJ) zero-point energy": -14.0, "heating to 298 K": 3.2}, "PBE0-D3(BJ)_entropy_at_298_K_J_per_mol_K": 218, "ωB97M-V_Gibbs_energy_at_1_bar_kJ_per_mol": {"298 K": 227, "500 K": 183, "700 K": 140}, "D3(BJ)_dispersion's_part_of_PBE0's_value_kJ_per_mol": 33.5}, "the_broken_bond_in_PBE0-D3(BJ)": {"ligand": "hmds", "distances_Å": {"As–N": 1.877}, "bond_order": 0.88, "relaxed_force_constant_N_per_m": 271, "ligand's_intrinsic_charge_e": -0.33, "ligand's_Bader_charge_e": -0.51, "electronic_energy_to_part_the_unrelaxed_fragments_kJ_per_mol": 312, "their_relaxation_afterwards_kJ_per_mol": {"the rest": -4, "the ligand": -15}}, "ceilings_on_the_rate": {"method": "A rough ceiling, as no path was searched: the equilibrium constant, times the rate at which the two products would rejoin if every collision of hard spheres 5 Å across did so, and at most kT/h. A barrier to rejoining, a change of spin or the need to line up makes the real rate lower, perhaps by powers of ten. It's the forward rate alone, in the high-pressure limit, so a small molecule at a reactor's pressure can be far slower, and a surface far faster. The rates aren't checked against measurements, and an error of 10 kJ/mol changes one 8-fold at 300 °C. The methods share their entropies, whose error can be tenfold too, and isn't in the spread.", "200 °C": {"log10_of_the_rate_per_s": {"ωB97M-V": -11.2, "PBE0-D3(BJ)": -10.2, "r²SCAN-D4": -8.1, "ωB97M(2)": -12.4, "CCSD(T)": -11.9}, "spread_across_methods_in_powers_of_ten": 4.4, "in_ωB97M-V": {"set_by": "the products' parting", "ΔH_kJ_per_mol": 290, "log10_of_the_prefactor_of_exp(−ΔH/RT)_per_s": 20.9}}, "300 °C": {"log10_of_the_rate_per_s": {"ωB97M-V": -5.6, "PBE0-D3(BJ)": -4.8, "r²SCAN-D4": -3.0, "ωB97M(2)": -6.6, "CCSD(T)": -6.2}, "spread_across_methods_in_powers_of_ten": 3.6, "in_ωB97M-V": {"set_by": "the products' parting", "ΔH_kJ_per_mol": 289, "log10_of_the_prefactor_of_exp(−ΔH/RT)_per_s": 20.8}}, "400 °C": {"log10_of_the_rate_per_s": {"ωB97M-V": -1.7, "PBE0-D3(BJ)": -1.0, "r²SCAN-D4": 0.5, "ωB97M(2)": -2.6, "CCSD(T)": -2.2}, "spread_across_methods_in_powers_of_ten": 3.1, "in_ωB97M-V": {"set_by": "the products' parting", "ΔH_kJ_per_mol": 288, "log10_of_the_prefactor_of_exp(−ΔH/RT)_per_s": 20.7}}}, "species": [{"species": "AsMe2(hmds)", "name": "(bis(trimethylsilyl)amino)dimethylarsine", "formula": "C8H24AsNSi2", "spin": "singlet", "starts_relaxed": {"by the learned potential": 32, "by DFT, until clearly higher": 2}, "in_PBE0-D3(BJ)": {"bonds_to_the_centre": [{"ligand": "Me", "count": 2, "distances_Å": {"As–C": 1.961}, "bond_order": 0.95, "relaxed_force_constant_N_per_m": 240, "ligand's_intrinsic_charge_e": -0.19}, {"ligand": "hmds", "count": 1, "distances_Å": {"As–N": 1.877}, "bond_order": 0.88, "relaxed_force_constant_N_per_m": 271, "ligand's_intrinsic_charge_e": -0.33}], "angles_degrees": {"C–As–C": [99], "C–As–N": [102, 103]}, "centre's_charge_e": {"intrinsic": 0.7, "Bader": 1.11}, "dipole_moment_D": 0.86, "highest_filled_level_eV": -6.56, "orbital_gap_eV": 6.28, "zero_point_energy_kJ_per_mol": 797.0, "entropy_at_298_K_J_per_mol_K": 620, "strongest_harmonic_infrared_bands_[cm⁻¹,km/mol]": [[839, 124], [860, 147], [888, 196], [901, 164], [974, 488]], "atoms_Å": "As 0.000 0.000 0.000; C 0.609 0.252 -1.847; H -0.268 0.206 -2.495; H 1.121 1.199 -2.004; H 1.276 -0.571 -2.103; C -0.986 1.677 0.231; H -0.555 2.516 -0.307; H -1.030 1.903 1.296; H -2.001 1.499 -0.128; C 2.151 -2.602 0.645; Si 1.940 -1.179 1.850; C 3.529 -1.063 2.835; C 0.563 -1.575 3.055; N 1.573 0.299 0.979; Si 2.725 1.582 0.713; C 4.090 1.004 -0.437; C 1.972 3.132 -0.030; C 3.482 2.168 2.329; H 2.965 -2.394 -0.055; H 1.244 -2.782 0.065; H 2.394 -3.526 1.177; H 3.715 -2.051 3.265; H 3.460 -0.352 3.659; H 4.397 -0.804 2.227; H 0.799 -2.482 3.617; H -0.388 -1.734 2.545; H 0.433 -0.760 3.771; H 3.689 0.754 -1.422; H 4.586 0.112 -0.048; H 4.851 1.777 -0.569; H 2.789 3.848 -0.152; H 1.238 3.585 0.639; H 1.511 2.999 -1.008; H 4.287 1.529 2.688; H 2.725 2.237 3.113; H 3.895 3.169 2.179"}}, {"species": "AsMe2", "name": "dimethylarsenic", "formula": "C2H6As", "spin": "doublet", "⟨S²⟩_in_ωB97M-V": 0.753, "starts_relaxed": {"by the learned potential": 16, "by DFT, until clearly higher": 1}, "in_PBE0-D3(BJ)": {"bonds_to_the_centre": [{"ligand": "Me", "count": 2, "distances_Å": {"As–C": 1.963}, "bond_order": 1.01, "relaxed_force_constant_N_per_m": 243, "ligand's_intrinsic_charge_e": -0.17}], "angles_degrees": {"C–As–C": [96]}, "centre's_charge_e": {"intrinsic": 0.34, "Bader": 0.58}, "centre's_intrinsic_spin_population": 0.99, "dipole_moment_D": 1.13, "highest_filled_level_eV": -5.79, "orbital_gap_eV": 3.56, "zero_point_energy_kJ_per_mol": 190.6, "entropy_at_298_K_J_per_mol_K": 309, "strongest_harmonic_infrared_bands_[cm⁻¹,km/mol]": [[589, 31], [912, 22], [1459, 19], [3046, 22], [3156, 14]], "atoms_Å": "As 0.000 0.000 0.000; C 1.621 -0.310 -1.063; H 2.457 0.257 -0.650; H 1.878 -1.371 -1.050; H 1.450 0.003 -2.092; C 0.733 -0.680 1.690; H -0.020 -0.608 2.472; H 1.035 -1.723 1.577; H 1.607 -0.094 1.979"}}, {"species": "hmds", "name": "bis(trimethylsilyl)aminyl radical", "formula": "C6H18NSi2", "smiles": "C[Si](C)(C)[N][Si](C)(C)C", "spin": "doublet", "⟨S²⟩_in_ωB97M-V": 0.754}], "run_times": ["search over shapes, conformers and spins, with the learned potential OrbMol-v2, 3 runs (9 to 36 atoms): 18 to 305 s each on 4 vCPUs (AMD EPYC, Intel Xeon).", "PBE0-D3(BJ) relaxations and vibrations, in the DFT code (36 atoms): 422 s on 16 vCPUs (AMD EPYC).", "single points in four functionals, with PBE0's charges and bond orders, in the DFT code (36 atoms): 224 s on 16 vCPUs (AMD EPYC).", "PBE0-D3(BJ) relaxations and vibrations, in the DFT code (9 atoms): 40 s on 4 vCPUs (AMD EPYC).", "single points in four functionals, with PBE0's charges and bond orders, in the DFT code (9 atoms): 40 s on 4 vCPUs (AMD EPYC).", "PBE0-D3(BJ) relaxations and vibrations, in the DFT code (27 atoms): 251 s on 8 vCPUs (AMD EPYC).", "single points in four functionals, with PBE0's charges and bond orders, in the DFT code (27 atoms): 218 s on 8 vCPUs (AMD EPYC).", "CCSD(T) in a triple-zeta basis, and MP2 in a quadruple-zeta one, in the DFT code, 2 runs (27 to 36 atoms): 59 to 80 s each on one H200.", "CCSD(T) in a triple-zeta basis, and MP2 in a quadruple-zeta one, in the DFT code (9 atoms): 69 s on 8 vCPUs (AMD EPYC).", "PBE0-D3(BJ) single points of the two unrelaxed fragments, in the DFT code (27 atoms): 22 s on 8 vCPUs (AMD EPYC)."]}